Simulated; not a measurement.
{"formula": "CaMnZr2N4", "space_group": "Cmcm", "property": "magnetic ground state among collinear orders", "method": {"name": "r²SCAN", "program": "dft", "known_error": "On metals of V to Ni other than oxides and halides in our tests, it told rightly whether a magnet has a net moment or is an antiferromagnet in 82 of 96, made strong magnets' net moments 14% too large on average, and gave moments to 13 of 22 that have no magnetic order. Its competing phases and elements may have used any of our builds. Put on one zero, their energies agreed within 0.13 meV per atom in nine of ten, but about one magnetic run in fifty ended in another state."}, "notes": ["The moments are spins alone, and a site's is that within a sphere whose radius is about 0.4 of its atom's shortest bond.", "A label such as N3 counts that element's sites, in the structure's order.", "Plain r²SCAN's moments in the antiferromagnetic metals that we tested were about right where the measured ones are large, but 1 to 2 μB too high where those are about 2 μB or less. Plain r²SCAN also gives moments, small or large, to many metals that have no magnetic order."], "caution": "Some of these results are doubtful; see the notes after them.", "values": {"magnetic_order": "antiferromagnetic", "kind_of_order_is_decided_in_this_method": true, "net_moment_μB_per_formula_unit": 0.0, "site_moments_μB": {"Mn": [3.05, -3.05], "N3": [0.03, -0.03]}, "list_of_orders": [{"order": "spins opposed in all of the Mn–Mn pairs at 3.25 Å, half at 5.78 Å and all at 6.72 Å", "energy_meV_per_magnetic_atom": -234}, {"order": "the ground state's order (spins opposed in all of the Mn–Mn pairs at 3.25 Å, half at 5.78 Å and half at 6.72 Å)", "energy_meV_per_magnetic_atom": -234}, {"order": "spins opposed in all of the Mn–Mn pairs at 3.25 Å, half at 5.78 Å and none at 6.72 Å", "energy_meV_per_magnetic_atom": -228}, {"order": "spins opposed in half of the Mn–Mn pairs at 3.25 Å, 3/4 at 5.78 Å and none at 6.72 Å", "energy_meV_per_magnetic_atom": -153}, {"order": "parallel spins", "energy_meV_per_magnetic_atom": 0}]}, "structure": {"cell": {"a": 3.261, "b": 11.048, "c": 11.399}, "sites": [["Ca", "4c", 0, 0.1014, 0.25], ["Mn", "4c", 0, 0.8363, 0.25], ["Zr", "8f", 0, 0.367, 0.0476], ["N", "4a", 0, 0, 0], ["N", "4c", 0, 0.4358, 0.25], ["N", "8f", 0, 0.2615, 0.6075]], "relaxed_in": "r²SCAN", "starting_structure": "a calculated one from the Alexandria database"}, "ground_state": {"method": "r²SCAN", "program": "dft", "energy_above_hull_meV_per_atom": 72}, "notes_on_the_results": {"notes": ["By their coarse meshes of k-points, the list's energies can be several meV off.", "Spins are opposed in all of the Mn–Mn pairs at 3.26 Å. The spins form alternating (111) layers, 3.0 Å apart.", "This is the lowest state found from 11 collinear starts. The list's distances and energies, per Mn, are from rougher runs with fewer k-points, on the structure relaxed from parallel spins. With the two compared states relaxed and with the full k-points, this state lies 269 meV per Mn below parallel spins. The list leaves out further states, from −150 up.", "The ground state's bands, in r²SCAN, touch or overlap only slightly, and that functional can close a real gap."]}}